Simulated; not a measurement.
{"formula": "LaOCl", "space_group": "P4/nmm", "property": "electronic permittivity and Born charges", "method": {"name": "HSE06 perturbation theory, with the ions held, on the structure from r²SCAN", "program": "dft", "known_error": "In our tests of HSE06 on 19 crystals without moments, the electronic permittivity was typically 2% from the measured one, and at worst 35% too low."}, "notes": ["The indices and the reflectance, at normal incidence, hold well below the gap and above the vibrations, and the polarisability is by Clausius and Mossotti's relation. A single permittivity is a mean over directions, and the single index and the reflectance follow from the mean electronic permittivity. The principal indices are listed lowest first, and the birefringence is their spread.", "Tensors have x along a and y in the plane of a and b, and a Born tensor is that of the atom at its site's listed position, with a row for each direction of the field.", "The structure's stability wasn't tested in HSE06.", "The remaining notes are on the crystal's structure and ground state.", "The gap in r²SCAN is typically 20 to 30% too narrow, by our tests."], "structure": {"origin_choice": 2, "cell": {"a": 4.119, "c": 6.947}, "sites": [["La", "2c", 0.25, 0.25, 0.1744], ["O", "2a", 0.75, 0.25, 0], ["Cl", "2c", 0.25, 0.25, 0.6317]], "relaxed_in": "r²SCAN", "starting_structure": "a measured one from the Crystallography Open Database"}, "values": {"electronic_permittivity": 3.87, "refractive_index": 1.97, "principal_refractive_indices": [1.934, 1.984, 1.984], "birefringence": 0.05, "reflectance_below_the_gap": 0.106, "electronic_polarisability_Å3_per_formula_unit": 6.88, "electronic_permittivity_tensor": [[3.94, 0, 0], [0, 3.94, 0], [0, 0, 3.74]], "born_charges_e": [{"site": "La", "mean": 4.08, "tensor": [[4.3, 0, 0], [0, 4.3, 0], [0, 0, 3.64]]}, {"site": "O", "mean": -2.68, "tensor": [[-2.94, 0, 0], [0, -2.94, 0], [0, 0, -2.17]]}, {"site": "Cl", "mean": -1.4, "tensor": [[-1.36, 0, 0], [0, -1.36, 0], [0, 0, -1.47]]}]}, "ground_state": {"method": "r²SCAN", "program": "dft", "energy_above_hull_meV_per_atom": 0, "magnetic_order": "none"}, "run_times": {"this_property": ["HSE06 single point (6 atoms, 36 k-points): 5 s on 16 vCPUs (AMD EPYC).", "HSE06 DFPT permittivity and Born charges with their ground state (6 atoms, 36 k-points, further k-points of its own for the field's response): 12 s on 16 vCPUs (AMD EPYC).", "Together these used 4.5 vCPU-minutes."]}}